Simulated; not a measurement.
{"formula": "Y8C3Te2", "space_group": "P-1", "property": "electric field gradients and quadrupole couplings", "method": {"name": "r²SCAN", "program": "dft", "known_error": "In our tests on 74 crystals, none a known magnet or with a U, 83 quadrupole couplings lay typically 10% from the measured ones, but small ones can be far off, and in four salts with nearly degenerate d orbitals Fe's Mössbauer splittings were mostly 1.6 to 3 times too large."}, "notes": ["The gradients are for atoms at rest. Vzz is the tensor's principal value of largest size. A site's number counts its element's sites in the structure's order.", "Spin–orbit coupling is left out, which can move the gradients at and beside Te. In our tests it moved some heavy elements' by next to nothing, and Bi's in Bi₂Se₃ by over half.", "The gradients are those of the magnetic state, whose order, uneven filling of the orbitals or slight distortion can give a site a gradient or an asymmetry that the structure's symmetry forbids. Where it makes a site's atoms differ, the largest is given."], "caution": "Some of these results are doubtful; see the notes after them.", "values": {"sites": {"Y1": {"Vzz_1e21_V_per_m2": 6.18, "asymmetry": 0.8}, "Y2": {"Vzz_1e21_V_per_m2": 6.98, "asymmetry": 0.97}, "Y3": {"Vzz_1e21_V_per_m2": 4.27, "asymmetry": 0.84}, "Y4": {"Vzz_1e21_V_per_m2": 10.6, "asymmetry": 0.78}, "C1": {"Vzz_1e21_V_per_m2": 0.5, "asymmetry": 0.11, "Vzz_axis": "at 80° to its shortest bond (to Y)"}, "C2": {"Vzz_1e21_V_per_m2": -0.3, "asymmetry": 0.77, "Vzz_axis": "at 59° to its shortest bond (to Y)"}, "Te": {"Vzz_1e21_V_per_m2": 4.42, "asymmetry": 0.36}}}, "structure": {"cell": {"a": 6.535, "b": 7.295, "c": 7.373, "alpha": 104.38, "beta": 91.88, "gamma": 99.54}, "sites": [["Y", "2i", 0.1247, 0.8244, 0.6987], ["Y", "2i", 0.1517, 0.806, 0.1814], ["Y", "2i", 0.3673, 0.1914, 0.0464], ["Y", "2i", 0.4078, 0.1977, 0.5385], ["C", "1a", 0, 0, 0], ["C", "2i", 0.4831, 0.0072, 0.7541], ["Te", "2i", 0.2397, 0.4951, 0.8344]], "relaxed_in": "r²SCAN", "starting_structure": "a calculated one from the Alexandria database"}, "ground_state": {"method": "r²SCAN", "program": "dft", "energy_above_hull_meV_per_atom": 69, "magnetic_order": "antiferromagnetic", "kind_of_order_is_decided_in_this_method": false}, "notes_on_the_results": {"notes": ["By Löwdin's projections, C1's p orbital along the axis of Vzz holds 1.16 electrons, and the two across it 1.17 each on average; C2's p orbital along the axis of Vzz holds 1.16 electrons, and the two across it 1.16 each on average. These counts move charge from anions to cations, so they compare only between sites with like neighbours, and to about 0.03 electron. In our tests an imbalance of under 0.2 electron followed the gradient poorly.", "At Y1, Y2, Y3, Y4 and Te, a coarser mesh of k-points may change the gradient by up to a quarter, or by 0.04 × 10²¹ V/m² where it is small.", "Where the asymmetry is near 1, Vzz's sign and axis say little.", "The remaining notes are on the crystal's structure and ground state.", "The crystal's relaxation began in space group C2/m with 13 atoms in the primitive cell, and didn't keep that symmetry.", "DFT often gives a metal weak moments that the real one lacks, so this one's may not be real."]}, "run_times": {"this_property": ["r²SCAN single point with electric field gradients, 2 runs (26 atoms, spin-polarised): 56 s (96 k-points) and 70 s (168 k-points) on 16 vCPUs (AMD EPYC).", "r²SCAN single point (26 atoms, 192 k-points, spin-polarised): 2.1 min on 16 vCPUs (AMD EPYC).", "Together these used 67 vCPU-minutes."]}}